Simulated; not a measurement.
{"material": "amorphous Si₈₅N₁₅ at 2.255 g/cm³", "nominal_atomic_percent": {"N": 15.0, "Si": 85.0}, "how_its_cells_were_made": "Learned potentials (NEPs) cooled 6 melts of about 100 atoms (starting temperature 2600 to 3200 K) at 4.5 to 85 K/ps, at the stated density. Of several coolings of each, the amorphous one of lowest energy was annealed by the learned potential PET-MAD. The amorphous ones were 6 from NEP89. VASP, in r²SCAN+rVV10 without spin, then relaxed each glass's atoms at 0 K. Springs hindered gas molecules from forming while it was hot. The density is an input. So fast a quench leaves far more dangling bonds than a real film has, and the composition may really crystallise or unmix.", "cell": "Number 3 of 6. One cell's values scatter about the glass's.", "atoms_in_the_cell": {"N": 16, "Si": 88}, "structure": {"method": "A learned potential's quench, last relaxed in r²SCAN+rVV10 by our DFT code.", "cubic_cell_side_angstrom": 12.568, "positions_angstrom": {"N": [[1.47, 4.03, 2.64], [0.38, 5.17, 7.94], [10.34, 5.06, 9.14], [10.86, 9.04, 5.63], [12.42, 6.72, 10.21], [2.58, 2.77, 10.47], [0.41, 5.35, 0.28], [11.54, 2.65, 8.28], [11.17, 4.67, 6.1], [11.34, 7.55, 8.09], [0.34, 0.98, 10.14], [2.41, 5.57, 10.85], [0.89, 2.45, 0.18], [9.69, 4.8, 3.84], [3.12, 4.11, 0.5], [12.51, 3.87, 10.56]], "Si": [[5.67, 6.6, 11.58], [8.26, 0.84, 5.01], [7.55, 11.76, 9.85], [1.27, 6.2, 6.8], [2.86, 10.92, 10.56], [0.92, 2.44, 10.95], [8.18, 4.87, 2.99], [9.4, 10.19, 8.27], [8.95, 2.38, 10.26], [5.73, 11.49, 8.25], [6.16, 12.39, 4.47], [3.49, 8.8, 9.46], [11.8, 8.44, 2.48], [5.68, 2.74, 2.72], [4.49, 12.55, 10.0], [11.84, 0.96, 8.7], [1.14, 9.0, 3.89], [11.34, 4.88, 3.25], [3.53, 10.47, 5.43], [5.06, 0.46, 2.49], [2.84, 12.28, 1.8], [10.18, 8.36, 7.11], [9.73, 0.18, 9.97], [3.27, 7.11, 11.16], [2.69, 5.2, 3.26], [11.41, 10.22, 9.77], [3.55, 2.02, 9.15], [3.36, 10.44, 0.28], [11.62, 6.1, 1.16], [2.88, 4.93, 5.64], [12.28, 3.76, 7.13], [8.42, 8.59, 3.47], [12.5, 8.25, 9.26], [2.65, 1.16, 7.01], [1.81, 8.25, 7.92], [5.11, 5.05, 6.51], [8.86, 11.9, 1.56], [1.42, 3.98, 0.93], [5.54, 9.66, 0.7], [11.68, 6.04, 8.77], [2.58, 7.55, 2.68], [0.33, 3.2, 3.71], [10.58, 9.34, 11.88], [1.53, 2.96, 5.82], [9.98, 10.09, 2.69], [11.88, 1.21, 3.07], [12.42, 11.71, 0.2], [3.35, 4.13, 11.33], [7.83, 2.87, 1.72], [6.5, 11.8, 1.04], [10.68, 10.64, 4.9], [6.32, 0.37, 11.53], [2.23, 8.36, 0.44], [5.35, 3.67, 8.6], [7.15, 10.17, 4.81], [9.54, 7.18, 12.55], [8.82, 11.35, 6.15], [0.69, 12.27, 6.93], [8.48, 6.65, 6.7], [0.6, 11.81, 10.58], [12.56, 12.12, 4.67], [7.68, 3.3, 8.41], [4.83, 8.3, 2.6], [4.34, 4.48, 1.76], [0.06, 9.38, 0.49], [7.19, 2.63, 11.88], [8.08, 2.92, 6.09], [1.45, 9.87, 6.31], [5.69, 6.47, 1.36], [0.85, 0.99, 1.21], [6.49, 4.02, 4.68], [5.61, 4.32, 10.89], [0.65, 5.46, 11.08], [10.13, 11.69, 12.17], [9.52, 4.66, 5.59], [7.64, 9.34, 9.7], [7.91, 7.11, 10.66], [10.44, 7.76, 4.54], [2.01, 11.15, 3.68], [5.25, 8.8, 4.93], [5.66, 9.05, 8.43], [4.63, 12.36, 6.31], [6.05, 7.32, 6.67], [9.36, 1.23, 2.84], [8.64, 5.53, 8.84], [7.96, 6.92, 1.85], [11.99, 6.02, 5.19], [10.97, 3.56, 9.72]]}}, "density": {"method": "It's an input.", "g_per_cm3": 2.25}, "pressure": {"method": "The static pressure at that density, in r²SCAN+rVV10 by our DFT code.", "known_error": "It was within 1.5 GPa of VASP's in 19 films. It depends on the quench, and isn't a prediction of a deposited film's stress.", "gpa": -4.9}, "thermal_conductivity": {"method": "Calculated by the harmonic theory of Allen and Feldman, in r²SCAN+rVV10 without spin, by our plane-wave PAW DFT code. That relaxed the cell's atoms again at its volume, to 0.003 eV/Å, and found its force constants by perturbation theory, at 500 eV and the k-point (¼, ¼, ¼). They were interpolated to 4×4×4 wavevectors. The long-ranged forces of the Born charges are left out in this cell, where the filled and empty levels at that k-point, which may be a defect's, lie within 0.5 eV, and the levels there are smeared by 0.05 eV. A mode's diffusivity sums its couplings to the others by the heat flux, and we gave that sum's delta function a Gaussian's standard deviation of 1.1 meV, which is four spacings of the lower half of the modes. The modes have Bose–Einstein statistics, and the structure is frozen at every temperature. Anharmonicity, the long free paths of sound waves, any electrons' heat and a film's interfaces are left out.", "known_error": "It failed its check, and can read far too low. For 17 films of silicon nitride, silicon and carbon at room temperature, it gave a median 0.7 of the measured value, and 0.4 to 1.0 for eight in ten. It told them apart no better than one constant does. Hydrogenated silicon came out at a third of the measured value, and a bulk diamond-like carbon at under a tenth. Three carbon films read 0.8 to 1.5 at room temperature, and 0.4 to 0.9 at 100 K.", "cautions": ["Some of these results are doubtful; see the notes after them."], "at_300_k_w_per_m_k": 0.78, "along_x_y_and_z_at_300_k_w_per_m_k": [0.811, 0.772, 0.757], "by_temperature_w_per_m_k": {"100 K": 0.464, "150 K": 0.615, "200 K": 0.7, "250 K": 0.749, "300 K": 0.78, "400 K": 0.814, "500 K": 0.831, "600 K": 0.841}, "notes_on_the_results": {"cautions": ["In this cell, halving or doubling the Gaussian changes the value at 300 K by 16%.", "In this cell, halving or doubling the Gaussian changes the value at 100 K by 25%."]}}, "run_times": ["r²SCAN+rVV10 relaxation, perturbation theory and Allen–Feldman sums in our DFT code (104 atoms): 1,677 s on 16 vCPUs (AMD EPYC)."]}